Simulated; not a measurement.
{"formula": "KNO2", "space_group": "P2_1/c", "property": "refractive index and optical absorption", "method": {"name": "r²SCAN by independent particles, moved to HSE06's gap, without excitons, local fields, phonons or spin–orbit coupling", "program": "dft", "known_error": "In our tests on 54 crystals with direct gaps over 1.2 eV, it missed the refractive index measured below the gap by 3% on average, while Abbe numbers were about a quarter too high, and absorption near the edge was often only half the measured."}, "notes": ["Local fields, which are strong in a molecule or a molecular ion, would lower the index most along its bonds, and can halve the birefringence.", "The nitrite ion also absorbs light near 3.5 eV, by an excitation within the ion, which a band gap leaves out (in water at 354 nm: Holliman et al., 2017, Sci. Rep. 7, 11105).", "Coordinates of k are in the reciprocal axes of the conventional cell.", "The remaining notes are on the crystal's structure and ground state.", "The gap in r²SCAN is typically 20 to 30% too narrow, by our tests."], "values": {"refractive_index_at_long_wavelengths": 1.5, "electronic_permittivity": 2.24, "refractive_index_at_589_nm": 1.51, "refractive_index_at_589_nm_by_polarisation": {"at 32° from c": 1.37, "along b": 1.51, "at 49° from a": 1.65}, "birefringence_at_long_wavelengths": 0.255, "birefringence_at_589_nm": 0.273, "abbe_number": 40, "onset_of_direct_absorption_at_1_per_μm_eV": 4.59, "onset_above_band_gap_eV": 0.1, "onset_of_direct_absorption_at_10_per_μm_eV": 6.67, "direct_absorption_at_589_nm_per_μm": 0, "efficiency_of_an_ideal_solar_cell_0.5_μm_thick_by_direct_absorption_percent": 0.0}, "measured": ["Measured on KNO2 (R-3m): refractive index 1.466 (at 589 nm, in the basal plane).", "Measured on KNO2 (R-3m): refractive index 1.4 (at 589 nm, along c)."], "structure": {"cell": {"a": 4.384, "b": 9.725, "c": 6.925, "beta": 107.47}, "sites": [["K", "4e", 0.0842, 0.1384, 0.285], ["N", "4e", 0.4275, 0.5909, 0.6806], ["O", "4e", 0.2965, 0.0888, 0.6953], ["O", "4e", 0.3461, 0.7029, 0.5892]], "relaxed_in": "r²SCAN", "starting_structure": "a calculated one from the Materials Project"}, "ground_state": {"method": "r²SCAN", "program": "dft", "energy_above_hull_meV_per_atom": 16, "magnetic_order": "none"}, "notes_on_the_results": {"notes": ["Every transition is moved up by 1.55 eV, which makes the least direct gap 4.56 eV, as in HSE06. The band gap in HSE06 is 4.49 eV, and without phonons nothing is absorbed between the two.", "The transition across r²SCAN's least direct gap, at a point near k = (0.06, 0, 0.2), is forbidden or nearly so: its Kane energy 2|p|²/m is under 0.01 eV. The first transition at that point whose mean Kane energy is 1 eV or more lies 2.18 eV higher.", "Some polarisation reaches 1 per μm at 4.57 eV, and at 4.71 eV all of them do, a spread of 0.14 eV. The first polarisation lies at 20° from a and the last at 47° from a, 67° apart.", "Up to 12 eV, the mean ε₂, smoothed, has 5 peaks, of which the lowest in energy and the most prominent are 0.40 at 4.9 eV, 7.5 at 6.9 eV, 0.84 at 9.8 eV and 1.5 at 11.2 eV.", "The onsets share the error of HSE06's gap. In our tests on crystals other than halides to which it gave 4 to 6 eV, HSE06 missed 14 measured band gaps by 0.4 eV on average, nearly always too narrow, and 28 edges of absorption by as much, either way."]}, "run_times": {"this_property": ["HSE06 single point with band energies (16 atoms, 40 k-points, bands at 7 k-points): 25 s on 16 vCPUs (AMD EPYC).", "r²SCAN single point with independent-particle optics, 2 runs (16 atoms, 60 k-points): 18 s (1 k-point for the optics, 28 empty bands) and 5.2 min (57 empty bands) on 4 vCPUs (AMD EPYC).", "Together these used 29 vCPU-minutes."]}}